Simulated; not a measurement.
{"formula": "MgPt2Al2", "space_group": "Pmmn", "property": "optical response and colour of a metal", "method": {"name": "r²SCAN", "program": "dft", "known_error": "In our tests on 21 metals, its reflectance near 633 nm missed the measured one by 4 percentage points in the median, but by 19 to 28 in copper, TiN and AuAl₂, and in an earlier test by 38 in VN."}, "notes": ["The spectrum is that of independent particles, without local fields or spin–orbit coupling. The free electrons' damping isn't calculated, but taken as 0.1 eV. The transitions between bands are smeared by 0.1 eV, and their lifetimes, which would smooth peaks and dips, are left out.", "A reflectance is a flat surface's at normal incidence, and the colour is that of its mirror reflection in daylight. They and ε are means over polarisations. The film is free-standing and has that mean ε, and the sunlight is AM1.5G. The sphere is far smaller than the wavelength, and a value for a range is a mean over photon energy.", "The lowest plasmon is taken as the first energy at which ε₁ rises through zero with an ε₂ under 2, or under 5 if that zero is sharp. The strongest peak of energy loss can lie far higher. Over 8 eV ε₁ often grazes zero, so the plasmon can be many eV wide, and another zero could have counted. Its energy hasn't been tested against measurement."], "values": {"unscreened_plasma_energy_of_free_electrons_eV": 5.86, "least_unscreened_plasma_energy_over_polarisations_eV": 5.19, "polarisation_of_plasmon_and_onset": "along a", "lowest_plasmon_eV": 17.93, "interband_onset_eV": null, "reflectance_percent": {"450 nm": 48, "550 nm": 63, "633 nm": 70, "650 nm": 71}, "permittivity_at_633_nm": {"ε1": -11, "ε2": 10}, "interband_ε2": {"0.5 eV": 98, "0.75 eV": 57, "1 eV": 33, "1.25 eV": 21, "1.5 eV": 14, "2 eV": 9.4, "3 eV": 6.0, "5 eV": 6.0}, "plasmonic_quality_−ε1/ε2_at_633_nm": 1.1, "colour_CIELAB": {"L*": 84, "a*": -1, "b*": 15, "C*": 15}, "sunlight_absorbed_by_an_opaque_piece_percent": 29, "daylight_through_a_10_nm_film_percent": 40, "width_of_hyperbolic_range_eV": 0.0, "absorption_of_a_small_sphere_in_water_um2_per_um3": {"400 to 700 nm": 30, "700 to 1350 nm": 3.5}, "mean_interband_ε2_from_800_to_2500_nm": 40}, "structure": {"origin_choice": 2, "cell": {"a": 4.146, "b": 4.282, "c": 9.335}, "sites": [["Mg", "2a", 0.25, 0.25, 0.1847], ["Pt", "2b", 0.25, 0.75, 0.0031], ["Pt", "2b", 0.25, 0.75, 0.3462], ["Al", "2a", 0.25, 0.25, 0.5011], ["Al", "2a", 0.25, 0.25, 0.8271]], "relaxed_in": "r²SCAN", "starting_structure": "a calculated one from the Alexandria database"}, "ground_state": {"method": "r²SCAN", "program": "dft", "energy_above_hull_meV_per_atom": 80, "magnetic_order": "none"}, "notes_on_the_results": {"notes": ["The free electrons' plasma energy is 5.86 eV (6.4 along a, 5.9 along b and 5.2 along c). The plasmon is given for light polarised along a, where the crystal conducts best. That polarisation's ε₁ first rises through zero at 3.13 eV, but with an ε₂ of 5.9 that is too damped to count as a plasmon. The lowest zero that is sharp, or has little loss, is the plasmon at 17.93 eV.", "Up to 8 eV, the mean ε₂ of the transitions between bands has a local peak of 9.9 at 4.0 eV. For light polarised along a, the ε₂ of the transitions between bands is already over 1 at 0.3 eV, the lowest energy that is looked at, so no onset is given. A clear window, in which it stays under 1 just above the plasmon, is looked for only where the plasmon lies under 5 eV.", "At 633 nm, by axis, ε is −13 + 10i along a, −8.6 + 12i along b and −11 + 8.1i along c. Depending on the polarisation, it reflects 74% along a, 64% along b and 72% along c, a contrast of 10 points.", "Between 0.5 and 5 eV, a small sphere of it in water absorbs with its most prominent peak at 2.84 eV, where its cross-section for each volume is 49 μm² per μm³ and ε is −2.8 + 4.8i for the polarisation that absorbs most. By 5 eV that cross-section has risen further, to 74. The sphere's plasmon needs ε₁ near −3.5 and a small ε₂.", "From 7.30 eV to 8 eV, the highest that is looked at, ε₁ is negative for one polarisation and positive for another, and that is the widest of several such stretches. But to count as hyperbolic it has to be larger in size than ε₂ in both, and no such range is 0.05 eV wide. Within that stretch it comes nearest at 7.92 eV, where ε is 0.32 + 3.5i along a, −0.32 + 3.7i along b and 0.26 + 3.6i along c."]}, "run_times": {"this_property": ["r²SCAN single point with independent-particle optics (10 atoms, 360 k-points, 180-point k-mesh for the optics, 126 bands, k·p interpolation between the k-points): 95 s on 4 vCPUs (AMD EPYC)."]}}